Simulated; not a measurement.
{"formula": "ZnGeAs2", "space_group": "I-42d", "property": "the gap in a hybrid made for molecules, with unscreened exchange at long range", "method": {"name": "a long-range corrected hybrid, starting from the crystal as relaxed in r²SCAN", "program": "dft", "settings": {"hybrid": "CAM-B3LYP"}, "run_in": "CAM-B3LYP", "as_run": ["The DFT code calculated the crystal as relaxed in r²SCAN, with no atom moved, in CAM-B3LYP, which has 19% exact exchange at short range and 65% at long range, with parameters fitted to molecules."], "in_general": "CAM-B3LYP (Yanai et al., 2004) and LC-ωPBE (Vydrov and Scuseria, 2006) lack a crystal's screening. Spin–orbit coupling and zero-point motion are left out. Allowing for those, in our tests CAM-B3LYP's gaps were 1 to 3 eV too wide in semiconductors and main-group oxides, and LC-ωPBE's 4 to 5, reaching 5 and 7 with partly filled d shells. CAM-B3LYP was within about 1 eV in alkali halides and alkaline-earth fluorides. The DFT code gives the levels and the moments. Our own scripts find the band edges, taking levels between the k-mesh's points from a like hybrid of shorter range."}, "notes": ["The DFT code calculated the crystal as relaxed in r²SCAN, with no atom moved, in CAM-B3LYP, which has 19% exact exchange at short range and 65% at long range, with parameters fitted to molecules."], "values": {"band_gap_by_CAM-B3LYP_in_eV": 3.18}, "structure": {"cell": {"a": 5.672, "c": 11.203}, "sites": [["Zn", "4a", 0, 0, 0], ["Ge", "4b", 0, 0, 0.5], ["As", "8d", 0.2509, 0.25, 0.125]], "relaxed_in": "r²SCAN", "starting_structure": "a measured one from the Crystallography Open Database"}, "notes_on_the_results": {"notes": ["Band gap (CAM-B3LYP): 3.18 eV, direct, at Γ. r²SCAN's own gap is 0.60 eV, and direct."]}, "run_times": {"this_calculation": ["CAM-B3LYP single point (8 atoms, 75 k-points): 37 s on 16 vCPUs (AMD EPYC).", "The DFT code, double-range-separated hybrid single point with band energies (8 atoms, 75 k-points, bands at 2 k-points): 46 s on 16 vCPUs (AMD EPYC).", "Together these used 22 vCPU-minutes."]}}